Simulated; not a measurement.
{"formula": "Cs2NaScF6", "space_group": "Fm-3m", "property": "point defect", "of": {"defect": "Ba on Cs's site"}, "method": {"name": "r²SCAN supercell at one k-point, searched from several starting structures in PBEsol, corrected for its size, and set against HSE06's band edges", "program": "VASP 6.6.1, with our DFT code for the band edges and the permittivity, and pydefect 0.10.1 for the correction"}, "notes": ["Charges from +1 to −1 were calculated, in a supercell of 60 atoms whose images lie 10.8 Å apart. There, at one mean-value k-point, away from Γ, VASP relaxed ten defect structures with PBEsol, and then, with r²SCAN, the best at each charge that the defect held. A relaxation stops, often at its first step in the second functional, once it is predicted to gain under 4 meV more in the first or 8 meV in the second, and that gain is counted. One that runs out of steps may have up to 50 meV left. The size correction (after Kumagai and Oba) uses a static permittivity of 7.0.", "Only the nearest neighbours are listed, so longer bonds may be left out.", "The remaining notes are on the crystal's structure and ground state.", "The gap of a halide in r²SCAN is typically 25 to 35% too narrow, by our tests."], "caution": "Some of these results are doubtful; see the notes after them.", "values": {"stable_charges": null, "transition_levels": null, "formation_energy_with_fermi_level_at_valence_band_top_eV": null, "formation_energy_with_fermi_level_in_mid_gap_eV": null}, "structure": {"cell": {"a": 8.823}, "sites": [["Cs", "8c", 0.25, 0.25, 0.25], ["Na", "4a", 0, 0, 0], ["Sc", "4b", 0.5, 0.5, 0.5], ["F", "24e", 0.2697, 0, 0]], "relaxed_in": "r²SCAN", "starting_structure": "a calculated one from the Materials Project"}, "ground_state": {"method": "r²SCAN", "program": "our DFT code", "energy_above_hull_meV_per_atom": 0, "magnetic_order": "none"}, "notes_on_the_results": {"notes": ["The band edges are HSE06's, by our DFT code, 9.4 eV apart. Aligned by the mean electrostatic potential, HSE06's valence-band top lies 1.02 eV below r²SCAN's, and its conduction-band bottom 0.71 eV above r²SCAN's, whose gap is 7.72 eV with the supercell's settings. Unless it is said below, a deep level stays put while those edges move, so its depth changes by that edge's shift.", "The defect's levels aren't settled, since at a charge of 0 and −1 a run didn't finish or didn't settle.", "The study goes on without counting those runs of the defect, so none of the numbers below is settled. That leaves no calculated state at a charge of −1, though one there may be stable. It may lie far lower, so any formation energy below may be far too high, and any charge beyond those that were calculated is a guess. As the Fermi level rises through the gap, the defect's charge goes from +1 to 0. (+1/0) lies 7.14 eV above the valence-band top and 2.30 eV below the conduction-band bottom: its electron traps itself on a single Sc (one with 6 F neighbours). That comes from the closed shell's own orbital, counted from the band edge, which avoids the self-interaction that spreads such a carrier. This level moves with that edge, so HSE06's shift is no part of its depth.", "At a charge of +1, it has 12 F at 2.93 Å, where Cs had 12 F at 3.12 Å. At a charge of 0 the defect has the trapped electron. 93% of its orbital is on one Sc. The Sc's 6 bonds to F, of 2.03 to 2.05 Å, lengthen by between 0.10 and 0.19 Å.", "Formation energy, not settled: −2.44 eV with the Fermi level in mid-gap (−7.16 eV at the valence-band top and −0.02 eV at the conduction-band bottom), under the conditions of growth that favour the defect most, with chemical potentials, counted from the elements at 0 K, of −0.85 eV for Ba and −0.36 eV for Cs, in equilibrium with elemental Sc, solid NaF from the Materials Project, solid BaF₂ from the Materials Project and solid Ba₃Sc₂F₁₂ (structure by analogy). Where the energy is below zero, the defect would form until it had moved the Fermi level.", "At a charge of 0 the defect can capture a hole from the valence-band top, which frees 7.14 eV. Its luminescence isn't settled, since its levels aren't, so these numbers are only for information. The atoms then move, by 3.6 amu^½ Å in mass-weighted distance, and give 1.71 eV to phonons, so the emission peaks at 5.42 eV. Of that relaxation, 0.57 eV is the correction for the cell's size, mostly for the ions' polarisation beyond it. The motion and its forces are only those within the cell. By the forces that set off that motion, the phonons' mean energy is 46 meV, and so the Huang–Rhys factor is 38. That makes the band 0.66 eV wide at half its height in the cold, and 0.78 eV at 300 K. The two states' parabolas cross 4.3 eV up, which is the classical barrier to capture without light. Any error in HSE06's gap passes into these energies.", "At a charge of 0 and −1 at least one starting structure didn't settle, or rearranged the whole cell, and is left out. At a charge of −1 the extra electrons spread widely from each of the search's usual starting structures that settled in PBEsol, whose conduction band lies too low. A DX centre isn't ruled out."], "on_the_method": {"known_error": "Twenty donors' levels were 0.15 eV from measured ones on average, but the seven deeper than 0.1 eV were 0.4 off and the worst 1.4; formation energies were 0.5 eV off for Schottky and Frenkel pairs, nearly all in halides, and a like calculation of neutral oxygen vacancies was 0.8 eV off."}}, "run_times": {"this_property": ["Our DFT code, r²SCAN single point (10 atoms, 4×4×4 k-mesh): 4 s on 4 vCPUs (AMD EPYC).", "Our DFT code, HSE06 single point with band energies (10 atoms, 3×3×3 k-mesh, bands at 3 k-points): 15 s on 16 vCPUs (AMD EPYC).", "Our DFT code, r²SCAN single point with band energies (10 atoms, 5×5×5 k-mesh, bands at 4 k-points): 4 s on 4 vCPUs (AMD EPYC).", "Our DFT code, r²SCAN DFPT Γ-point phonons, permittivity and Born charges with their ground state (10 atoms, 4×4×4 k-mesh, further k-points of its own for the field's response): 33 s on 4 vCPUs (AMD EPYC).", "pydefect, finite-size charge corrections, 10 runs: 2 s each on 4 vCPUs, summing to 20 s.", "Its runs, timed or not, include those on the perfect crystal, and any on an element, but not those behind its hull of competing phases."]}}